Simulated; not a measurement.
{"formula": "Hg3GeS2F6", "space_group": "C2/m", "property": "relaxed structure and formation energy", "method": {"name": "r²SCAN", "program": "dft", "known_error": "On oxides and halides in our tests, it missed measured formation enthalpies by 0.07 eV per atom and volumes by 1% on average. Its competing phases and elements may have used any of our builds. Put on one zero, their energies agreed within 0.13 meV per atom in nine of ten, but about one magnetic run in fifty ended in another state."}, "notes": ["A learned potential took the relaxation's first steps, and DFT finished it. No distortion of lower symmetry was looked for, except any that an order of spins or orbitals brings, so the crystal may be unstable against one.", "The values with spin–orbit coupling rest on a further run, with no atom moved. All the others leave it out.", "The hull is built from a list of measured and predicted phases of these elements, in the same method. Most of those were relaxed by a learned potential and then loosely by DFT, which in a few left the potential's cell as it was.", "A label such as Hg1 counts that element's sites, in the structure's order.", "Our list of phases has no other structure of this formula, so none was compared.", "The gap of a halide in r²SCAN is typically 25 to 35% too narrow, by our tests."], "values": {"formation_energy_eV_per_atom": -1.713, "energy_above_hull_meV_per_atom": 0, "cohesive_energy_eV_per_atom": 3.08, "band_gap_eV": 3.26, "gap_is_direct": false, "least_direct_gap_eV": 3.5, "density_g_per_cm3": 6.81, "volume_Å3_per_atom": 17.33, "magnetic_order": "none", "formation_energy_with_spin_orbit_eV_per_atom": -1.712, "band_gap_with_spin_orbit_eV": 3.25, "least_direct_gap_with_spin_orbit_eV": 3.48, "dimensions_of_bonding": 3, "is_polar": false, "nearest_neighbours_Å": {"Ge–F": 1.8, "Hg–S": 2.38}, "neighbours": {"Hg1": "2 S at 2.39 Å (180° apart)", "Hg2": "2 S at 2.38 Å (180° apart) and 4 F (2 at 2.68 and 2 at 2.77 Å)", "Ge": "6 F (2 at 1.80 and 4 at 1.81 Å) [GeF₆ octahedron]", "S": "3 Hg (2 at 2.38 and 1 at 2.39 Å)", "F1": "1 Ge at 1.80 Å and 2 Hg at 2.68 Å", "F2": "1 Ge at 1.81 Å and 2 Hg at 2.77 and 2.83 Å"}, "shortest_distances_of_other_pairs_Å": {"Hg–Hg": 3.42, "Hg–Ge": 3.7}, "lowest_mixture_of_other_formulas": [{"formula": "Hg2GeF6", "space_group": "P-1", "share_of_atoms": 0.75, "formation_energy_eV_per_atom": -2.107, "structure_is_by_analogy": true}, {"formula": "HgS", "space_group": "P3_221", "share_of_atoms": 0.167, "formation_energy_eV_per_atom": -0.24, "structure_is_from": "the Materials Project"}, {"formula": "S", "share_of_atoms": 0.083}], "energy_above_that_mixture_meV_per_atom": -92}, "structure": {"cell": {"a": 13.124, "b": 6.839, "c": 4.798, "beta": 104.98}, "sites": [["Hg", "2a", 0, 0, 0], ["Hg", "4f", 0.25, 0.25, 0.5], ["Ge", "2d", 0, 0.5, 0.5], ["S", "4i", 0.188, 0, 0.151], ["F", "4i", 0.4075, 0, 0.7206], ["F", "8j", 0.0767, 0.3091, 0.7189]], "relaxed_in": "r²SCAN", "before_relaxation": {"source": "a calculated one from the Alexandria database", "space_group": "C2/m", "cell": {"a": 13.452, "b": 6.937, "c": 5.071, "beta": 107.43}, "sites": [["Hg", "2a", 0, 0, 0], ["Hg", "4f", 0.25, 0.25, 0.5], ["Ge", "2d", 0, 0.5, 0.5], ["S", "4i", 0.1875, 0, 0.161], ["F", "4i", 0.4095, 0, 0.7101], ["F", "8j", 0.0787, 0.3089, 0.7168]]}}, "notes_on_the_results": {"notes": ["Through its 2 S, Hg1 shares corners with 4 Hg (Hg–S–Hg 111°). Through its 2 S and 4 F, Hg2 shares edges with 2 Hg and 2 Ge, and corners with 2 Hg (Hg–S–Hg 111°). Through its 6 F, Ge shares edges with 4 Hg.", "The formation energy is relative to solid Hg, diamond Ge, orthorhombic S₈ and F₂ molecules.", "The relaxed crystal is itself among the listed phases, one from Alexandria.", "No moments survive from a start with parallel spins.", "The band gap is indirect, from a point near k = (0.78, 0, −0.01) to Γ. The least direct gap lies at a point near k = (0.16, 0, −0.01). Here k is in the reciprocal axes of the conventional cell."]}, "run_times": {"relaxation_and_ground_state": ["The learned potential PET-MAD, first guess at the structure, which DFT may not use (12 atoms): 8 s on 4 vCPUs (AMD EPYC).", "r²SCAN single point, 2 runs (12 atoms): 6 s (32 k-points) and 17 s (48 k-points, spin-polarised) on 4 vCPUs (Intel Xeon).", "r²SCAN relaxation (12 atoms, 48 k-points, 7 steps): 16 s on 4 vCPUs (Intel Xeon).", "r²SCAN relaxation (12 atoms, 189 k-points, 2 steps): 10 s on 16 vCPUs (Intel Xeon).", "r²SCAN single point with band energies (12 atoms, 48 k-points, bands at 109 k-points): 14 s on 16 vCPUs (Intel Xeon).", "r²SCAN single point with band energies, 2 runs (12 atoms, 48 k-points): 8 s (bands at 21 k-points) and 8 s (bands at 20 k-points) on 4 vCPUs (Intel Xeon).", "r²SCAN+SOC single point with band energies (12 atoms, 32 k-points, bands at 14 k-points): 15 s on 16 vCPUs (Intel Xeon).", "Together these used 15 vCPU-minutes."]}}